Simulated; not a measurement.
{"material": "amorphous SiO₂/largely crystalline HfO₂ with an oxide layer of 75% Po and 25% Lu", "family": "dipole layers between amorphous silica and largely crystalline hafnia", "design": {"dopant": "Lu", "codopant": "Po", "share": 75}, "added_cations_1e14_per_cm2": {"Lu": 1.81, "Po": 5.44}, "method": "Learned potentials made this structure. NEP89 quenched the two films, and PET-MAD relaxed them, and then, with every mass set to 25 u, melted the middle of the stack at 5000 K, held it at 3200 K for 4.5 ps, cooled it to 1400 K in 9 ps and then to 100 K, and relaxed it. r²SCAN at 500 eV (PAW, Γ point, dipole correction) then relaxed it for up to 12 steps, towards 0.12 eV/Å. Atoms tagged 0 stayed where the potentials put them, and those tagged 2 moved as one body. The undoped stacks' and crystalline oxides' values were calculated beforehand in the DFT code, with the same PAW files. A threshold shift is the vacuum step of a blank, which is the same stack with a layer of HfO₂, less this stack's.", "check_against_measurements": "This method missed its check: for six elements, differences between mean shifts were 0.32 V off, where 0.25 was allowed and predicting no change gives 0.44. That supports a large change's direction, and not its size. The other quantities are unchecked. No measured shift was compared for Lu. No measured shift was compared for Po.", "limits": "There is no silicon channel, gate metal or fixed charge, and the layer was put at the interface by hand. The potentials have no explicit long-range electrostatics. PET-MAD's energies favour large dipoles more than r²SCAN's do, so it probably exaggerates differences between layers. The slab's free faces can set its gap. The melt's height is fixed by an assumed volume for each oxide, which the added thickness mostly repeats.", "note": "This is one small glass. Its step scatters from glass to glass by 0.6 to 1.2 V, depending on the layer, so only the mean of many is a prediction. A state's shares are as the DFT code divides it among the atoms, and another division would give other shares.", "zero_of_the_shifts": "The blank only adds HfO₂ to HfO₂, which should shift nothing, yet its vacuum step lies 0.26 ± 0.05 V from that of the stack with no layer, for an unknown cause. So the zero of these shifts is unsure by about that much, and those from the blank were mostly more negative than the measured ones.", "threshold_shift_of_all_cells_V": {"mean": -0.796, "standard_error": 0.071, "cells": 125, "mean_from_the_stack_with_no_layer": -0.527}, "r2SCAN": {"vacuum_step_hafnia_less_silica_eV": -0.769, "slab_gap_eV": 2.931, "highest_filled_state_shares": {"O": 0.94, "Si": 0.02, "Hf": 0.03, "Po": 0.0, "Lu": 0.01}, "lowest_empty_state_shares": {"O": 0.49, "Si": 0.03, "Hf": 0.05, "Po": 0.43, "Lu": 0.0}, "threshold_shift_V": -0.858, "largest_force_left_eV_per_angstrom": 0.685, "dopants": {"Lu": {"effective_coordination_number": 5.57, "oxygen_bond_angstrom": 2.225, "share_of_its_oxygens_on_Si": 0.5, "share_of_its_oxygens_on_Hf": 0.58}, "Po": {"effective_coordination_number": 3.87, "oxygen_bond_angstrom": 2.104, "share_of_its_oxygens_on_Si": 0.61, "share_of_its_oxygens_on_Hf": 0.43}}, "Si_O_Si_bridges": 38, "oxygens_on_one_Si": 20, "O_O_bonds": 0}, "structure_from_the_learned_potentials": {"cell_angstrom": [10.5, 10.5, 30.0], "elements": "O O O Si O Si Si Si O O O O O O Si O Si Si O O O O O O Si O Si O O Si Si Si O Si O O O Si Si O O O O O O O O Si O O O Si O Si O O O O O O Si O Si O Si O Si O Si O Si O O O O O O O Hf O O O O O O Hf Hf Hf O Hf O Hf O O Hf O O O O O O O O O O Hf O O Hf O O O O Hf O Hf Hf O O O O Hf O Hf O O Hf O O O Hf Hf O O Hf Hf Hf Hf O Hf Hf O O Hf O O O O O O Po Po O Po O O O O Lu Po O O Po O O Lu Po", "tags": "10100011111111100111100011000101010111110011101110101110000000100111000011211211212212221111122212121121122211221111222221211221111121222221222111111111111111111111111", "positions_angstrom": [[6.452, 7.427, 11.493], [4.009, 0.845, 6.086], [9.653, 2.304, 13.384], [4.506, 9.771, 6.201], [3.148, 3.468, 6.553], [2.521, 4.906, 7.15], [3.147, 4.982, 10.081], [9.17, 2.949, 9.619], [5.676, 4.079, 15.017], [1.206, 8.086, 10.421], [6.089, 1.706, 13.644], [9.738, 5.368, 16.628], [1.763, 5.6, 10.628], [9.105, 8.369, 10.44], [5.49, 2.503, 12.417], [4.399, 2.02, 8.446], [7.486, 9.611, 6.392], [4.105, 2.025, 10.041], [1.323, 1.412, 12.416], [3.252, 0.823, 10.768], [8.128, 0.488, 14.762], [7.993, 0.663, 6.251], [10.472, 0.589, 6.636], [8.596, 8.468, 5.978], [5.906, 9.045, 11.653], [6.709, 5.238, 10.059], [9.773, 7.464, 6.534], [3.448, 8.718, 5.49], [9.188, 4.302, 8.663], [2.878, 1.032, 12.355], [3.411, 1.947, 7.148], [1.677, 3.724, 16.144], [0.634, 7.739, 5.644], [7.131, 9.799, 14.212], [2.069, 1.305, 7.807], [0.087, 6.838, 12.453], [8.385, 5.376, 12.062], [0.311, 2.686, 12.288], [5.293, 5.55, 15.693], [7.944, 3.088, 10.658], [2.666, 6.396, 6.442], [0.243, 10.16, 9.031], [0.305, 2.846, 15.949], [3.284, 3.408, 10.385], [5.559, 9.836, 14.68], [9.349, 5.873, 6.461], [5.864, 9.73, 10.191], [1.442, 6.918, 11.554], [4.516, 8.766, 12.326], [8.902, 1.745, 8.529], [5.506, 2.002, 10.865], [9.834, 4.478, 7.175], [4.304, 5.853, 10.828], [7.319, 4.407, 11.308], [10.406, 2.769, 10.679], [1.863, 9.152, 7.33], [10.144, 7.732, 8.111], [6.03, 9.548, 5.619], [9.42, 3.087, 6.37], [0.948, 4.583, 7.324], [9.185, 1.55, 6.929], [3.348, 5.159, 8.507], [5.723, 6.445, 10.368], [7.209, 9.273, 7.955], [2.166, 7.961, 6.216], [6.119, 4.003, 12.324], [10.437, 8.592, 9.494], [1.189, 7.343, 17.441], [1.078, 0.036, 7.691], [4.611, 9.432, 7.799], [5.838, 8.989, 8.753], [5.655, 7.423, 9.142], [8.819, 9.556, 19.712], [8.023, 4.536, 19.852], [1.658, 4.49, 24.458], [8.178, 1.432, 19.916], [0.361, 8.0, 20.884], [4.097, 0.981, 24.508], [9.846, 0.788, 19.02], [7.943, 3.475, 17.42], [1.693, 2.744, 22.501], [5.557, 2.912, 18.795], [1.657, 0.99, 24.454], [6.91, 7.985, 24.459], [0.748, 0.965, 20.739], [5.534, 4.485, 22.985], [0.286, 4.487, 22.982], [8.203, 6.234, 24.082], [0.452, 4.417, 20.968], [6.847, 2.878, 20.329], [4.154, 5.115, 16.73], [1.491, 6.194, 20.406], [6.646, 6.198, 16.197], [4.1, 4.483, 24.509], [5.534, 0.983, 22.986], [9.347, 0.986, 24.51], [9.245, 8.21, 16.921], [1.695, 9.735, 22.5], [7.824, 7.271, 18.897], [9.35, 4.485, 24.508], [1.1, 4.033, 12.735], [2.675, 7.707, 19.854], [9.666, 2.738, 22.692], [5.828, 1.692, 16.493], [5.199, 5.947, 18.946], [8.201, 9.733, 24.084], [9.671, 9.738, 22.695], [4.418, 2.733, 22.695], [6.901, 9.825, 20.264], [2.818, 4.708, 20.137], [6.944, 6.236, 22.499], [9.669, 6.236, 22.689], [6.005, 8.074, 20.865], [4.04, 4.338, 18.566], [4.501, 6.376, 14.455], [9.436, 4.378, 18.399], [8.2, 2.735, 24.085], [4.419, 9.732, 22.692], [6.946, 9.73, 22.501], [6.909, 4.487, 24.455], [1.659, 7.984, 24.452], [4.695, 0.996, 18.54], [1.695, 6.232, 22.496], [9.81, 7.99, 18.868], [1.601, 5.183, 15.223], [4.42, 6.233, 22.692], [0.283, 0.989, 22.985], [2.52, 6.923, 12.788], [5.74, 0.993, 20.756], [5.708, 4.461, 20.982], [1.92, 9.501, 20.388], [1.617, 2.883, 20.282], [9.351, 7.984, 24.505], [3.843, 2.381, 12.798], [0.286, 7.984, 22.98], [5.538, 7.983, 22.985], [2.95, 6.232, 24.081], [2.949, 2.735, 24.084], [4.099, 7.982, 24.509], [6.62, 6.206, 20.19], [2.951, 9.732, 24.083], [6.943, 2.734, 22.502], [6.906, 0.984, 24.455], [4.017, 8.417, 14.269], [3.175, 0.026, 13.565], [10.346, 6.064, 19.188], [2.33, 8.669, 15.357], [6.133, 9.918, 18.441], [0.02, 2.752, 18.954], [3.184, 2.318, 19.179], [3.022, 8.777, 17.327], [2.849, 4.784, 13.624], [1.993, 4.077, 17.654], [8.661, 7.422, 12.274], [4.71, 8.141, 16.369], [3.611, 0.335, 16.882], [7.701, 8.373, 14.696], [0.706, 9.668, 18.764], [4.313, 1.296, 15.017], [10.199, 1.02, 15.113], [9.53, 0.8, 17.04], [7.099, 9.72, 12.531], [7.23, 2.844, 15.636], [2.815, 3.018, 15.179], [3.524, 10.231, 19.566], [6.968, 8.07, 16.955], [0.071, 6.987, 15.823]]}, "structure_after_r2SCAN": {"cell_angstrom": [10.5, 10.5, 30.0], "elements": "O O O Si O Si Si Si O O O O O O Si O Si Si O O O O O O Si O Si O O Si Si Si O Si O O O Si Si O O O O O O O O Si O O O Si O Si O O O O O O Si O Si O Si O Si O Si O Si O O O O O O O Hf O O O O O O Hf Hf Hf O Hf O Hf O O Hf O O O O O O O O O O Hf O O Hf O O O O Hf O Hf Hf O O O O Hf O Hf O O Hf O O O Hf Hf O O Hf Hf Hf Hf O Hf Hf O O Hf O O O O O O Po Po O Po O O O O Lu Po O O Po O O Lu Po", "tags": "10100011111111100111100011000101010111110011101110101110000000100111000011211211212212221111122212121121122211221111222221211221111121222221222111111111111111111111111", "positions_angstrom": [[6.163, 7.489, 11.605], [4.009, 0.845, 6.086], [9.556, 2.473, 13.388], [4.506, 9.771, 6.201], [3.148, 3.468, 6.553], [2.521, 4.906, 7.15], [3.101, 4.993, 10.079], [9.11, 2.953, 9.616], [5.748, 4.437, 15.004], [1.198, 8.147, 10.35], [5.943, 1.77, 13.71], [9.267, 5.725, 16.645], [1.777, 5.687, 10.681], [9.083, 8.508, 10.369], [5.409, 2.548, 12.447], [4.399, 2.02, 8.446], [7.486, 9.611, 6.392], [4.026, 2.032, 10.044], [1.239, 1.516, 12.519], [3.143, 0.884, 10.835], [8.318, 0.341, 14.538], [7.993, 0.663, 6.251], [10.472, 0.589, 6.636], [8.596, 8.468, 5.978], [5.789, 9.135, 11.664], [6.832, 5.392, 10.189], [9.773, 7.464, 6.534], [3.448, 8.718, 5.49], [9.188, 4.302, 8.663], [2.81, 1.19, 12.418], [3.411, 1.947, 7.148], [1.525, 4.18, 16.071], [0.634, 7.739, 5.644], [7.388, 9.637, 14.042], [2.069, 1.305, 7.807], [0.059, 6.952, 12.43], [8.49, 5.139, 12.191], [0.245, 2.81, 12.301], [5.173, 5.823, 15.684], [7.818, 3.051, 10.571], [2.666, 6.396, 6.442], [0.243, 10.16, 9.031], [0.294, 3.152, 15.853], [3.17, 3.406, 10.332], [5.986, 9.438, 14.819], [9.349, 5.873, 6.461], [5.788, 9.752, 10.166], [1.407, 7.054, 11.53], [4.387, 9.112, 12.366], [8.902, 1.745, 8.529], [5.398, 2.004, 10.905], [9.834, 4.478, 7.175], [4.303, 5.784, 10.822], [7.341, 4.371, 11.359], [10.322, 2.82, 10.704], [1.863, 9.152, 7.33], [10.144, 7.732, 8.111], [6.03, 9.548, 5.619], [9.42, 3.087, 6.37], [0.948, 4.583, 7.324], [9.185, 1.55, 6.929], [3.348, 5.159, 8.507], [5.685, 6.481, 10.41], [7.209, 9.273, 7.955], [2.166, 7.961, 6.216], [6.069, 4.019, 12.299], [10.401, 8.629, 9.463], [0.463, 8.097, 17.274], [1.078, 0.036, 7.691], [4.611, 9.432, 7.799], [5.838, 8.989, 8.753], [5.655, 7.423, 9.142], [8.237, 10.351, 19.461], [7.391, 5.256, 19.811], [0.979, 5.135, 24.274], [7.815, 2.28, 19.903], [-0.274, 8.689, 20.694], [3.418, 1.626, 24.324], [9.306, 1.533, 18.869], [7.569, 3.872, 17.554], [1.014, 3.388, 22.318], [5.074, 3.445, 18.609], [0.978, 1.635, 24.271], [6.231, 8.629, 24.275], [0.163, 1.6, 20.551], [4.856, 5.129, 22.801], [-0.392, 5.131, 22.799], [7.524, 6.878, 23.899], [-0.26, 5.052, 20.703], [6.306, 3.506, 20.17], [4.057, 5.342, 16.706], [0.878, 6.86, 20.241], [6.345, 6.727, 16.21], [3.421, 5.128, 24.325], [4.855, 1.627, 22.802], [8.669, 1.631, 24.327], [8.508, 8.643, 16.725], [1.016, 10.379, 22.317], [7.23, 8.107, 19.022], [8.672, 5.13, 24.324], [1.068, 4.126, 12.709], [1.975, 8.359, 19.54], [8.987, 3.382, 22.509], [5.656, 1.941, 16.523], [4.667, 6.738, 18.743], [7.522, 10.378, 23.9], [8.992, 10.383, 22.511], [3.739, 3.378, 22.511], [6.324, 10.296, 20.142], [2.201, 5.384, 20.033], [6.266, 6.88, 22.315], [8.99, 6.88, 22.505], [5.266, 8.689, 20.745], [3.669, 4.97, 18.605], [4.303, 6.58, 14.446], [8.954, 4.993, 18.55], [7.521, 3.38, 23.902], [3.741, 10.377, 22.509], [6.267, 10.374, 22.318], [6.23, 5.132, 24.271], [0.98, 8.628, 24.268], [4.141, 1.547, 18.539], [1.017, 6.876, 22.312], [9.217, 8.719, 18.669], [1.402, 5.566, 15.097], [3.741, 6.877, 22.508], [-0.395, 1.633, 22.801], [2.495, 7.223, 12.729], [5.228, 1.555, 20.529], [4.968, 5.073, 20.714], [1.247, 10.186, 20.233], [1.118, 3.55, 20.164], [8.672, 8.628, 24.321], [3.739, 2.576, 12.794], [-0.392, 8.629, 22.796], [4.859, 8.627, 22.802], [2.272, 6.877, 23.897], [2.271, 3.379, 23.9], [3.421, 8.627, 24.325], [5.998, 6.86, 20.113], [2.272, 10.376, 23.899], [6.264, 3.378, 22.318], [6.228, 1.628, 24.271], [3.673, 8.577, 14.199], [3.182, 0.279, 13.702], [9.723, 6.809, 19.031], [1.871, 8.948, 15.107], [5.451, 10.389, 18.385], [-0.332, 3.393, 18.719], [2.758, 2.927, 19.304], [2.351, 9.332, 17.124], [2.725, 5.046, 13.624], [1.783, 4.613, 17.569], [8.597, 7.275, 12.042], [4.11, 8.607, 16.271], [3.126, 0.894, 16.78], [8.331, 8.242, 14.009], [0.109, 10.386, 18.532], [4.136, 1.748, 15.066], [10.09, 1.314, 15.1], [8.983, 1.497, 16.793], [7.059, 9.776, 12.425], [7.127, 3.104, 15.783], [2.766, 3.484, 15.159], [2.874, 10.83, 19.46], [6.162, 8.608, 17.048], [-0.628, 7.374, 15.752]]}, "run_times": ["melt and quench of 2 cells with the learned potential PET-MAD, 64 runs (167 atoms): 2,198 to 5,566 s each on 4 vCPUs (AMD EPYC, Intel Xeon).", "r²SCAN relaxation, 126 runs (167 atoms): 464 to 2,508 s each on 16 vCPUs (AMD EPYC, Intel Xeon).", "HSE06 single point, 4 runs (167 atoms): 649 to 1,400 s each on 16 vCPUs (AMD EPYC, Intel Xeon)."]}